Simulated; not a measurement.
{"formula": "GaPO3S", "space_group": "P1", "property": "Seebeck coefficient against doping and temperature", "of": {"carriers": "electrons"}, "method": {"name": "Boltzmann equation at a constant relaxation time, on HSE06's bands with spin–orbit coupling, as our own script fitted them to its levels and r²SCAN's", "program": "The DFT code and BoltzTraP2 26.3.1", "known_error": "In our only tests with gaps over 1 eV in r²SCAN, on three oxides and TiCoSb, whose gaps reach 2.2 eV, it fell short of all 14 measured coefficients, typically by a third."}, "notes": ["BoltzTraP2 interpolated the bands from 331 k-points that symmetry leaves distinct, and misses further points near the edges by about 1 meV.", "Each mass is that of one parabolic band with as many electrons and the same conductivity or Seebeck coefficient.", "The values without an axis are for grains of all orientations side by side. In so low a symmetry the axes are the conductivity's principal ones, which are found anew at each doping and temperature.", "While one sign of carrier conducts, the coefficient depends on how the relaxation time changes with energy, and not on its length. The second set of values has scattering in proportion to the density of states, which in doped crystals missed measurements by more, nearly always falling short, and sometimes had the wrong sign.", "The highest power factor is sought among the dopings of 10¹⁷ to 10²¹ per cm³ that give the coefficient the carriers' own sign, and leave the Fermi level within 0.5 eV of the gap.", "Doping only moves the Fermi level in the static crystal's bands, which is crude at 10²¹ per cm³. Phonon drag and polarons are left out, and whether the crystal can be so doped or so heated isn't calculated.", "The remaining notes are on the crystal's structure and ground state.", "The gap in r²SCAN is typically 20 to 30% too narrow, by our tests."], "caution": "Some of these results are doubtful; see the notes after them.", "values": {"net_doping_per_cm3": [1e+18, 1e+19, 1e+20, 1e+21], "seebeck_coefficient_microvolt_per_K": {"300 K": [-402, -212, -68, null], "600 K": [-493, -297, -124, null], "900 K": [-547, -350, -167, null]}, "seebeck_coefficient_with_scattering_by_density_of_states_microvolt_per_K": {"300 K": [-352, -168, -42, null], "600 K": [-442, -248, -84, null], "900 K": [-493, -297, -118, null]}, "seebeck_coefficient_by_axis_microvolt_per_K": {"best conducting": {"300 K": [-402, -212, -68, null], "600 K": [-493, -298, -125, null], "900 K": [-548, -351, -168, null]}, "second": {"300 K": [-402, -212, -68, null], "600 K": [-493, -298, -124, null], "900 K": [-547, -350, -167, null]}, "third": {"300 K": [-402, -211, -67, null], "600 K": [-492, -296, -123, null], "900 K": [-546, -349, -165, null]}}, "conductivity_over_relaxation_time_1e18_per_ohm_m_s": {"300 K": [0.056, 0.56, 5.3, null], "600 K": [0.054, 0.54, 5.1, null], "900 K": [0.052, 0.51, 4.9, null]}, "conductivity_over_relaxation_time_by_axis_1e18_per_ohm_m_s": {"best conducting": {"300 K": [0.064, 0.63, 6.0, null], "600 K": [0.061, 0.61, 5.8, null], "900 K": [0.059, 0.58, 5.6, null]}, "second": {"300 K": [0.059, 0.59, 5.6, null], "600 K": [0.057, 0.57, 5.4, null], "900 K": [0.054, 0.54, 5.2, null]}, "third": {"300 K": [0.046, 0.46, 4.3, null], "600 K": [0.044, 0.44, 4.2, null], "900 K": [0.042, 0.42, 4.0, null]}}, "fermi_level_above_the_conduction_band_bottom_eV": {"300 K": [-0.06, 0.01, 0.15, null], "600 K": [-0.17, -0.04, 0.13, null], "900 K": [-0.3, -0.12, 0.11, null]}, "conductivity_mass_in_electron_masses": {"300 K": [0.5, 0.5, 0.53, null], "600 K": [0.52, 0.52, 0.55, null], "900 K": [0.55, 0.55, 0.57, null]}, "seebeck_mass_in_electron_masses": {"300 K": [0.49, 0.49, 0.5, null], "600 K": [0.5, 0.5, 0.51, null], "900 K": [0.5, 0.51, 0.51, null]}, "highest_power_factor_over_relaxation_time_1e10_W_per_m_K2_s": {"300 K": 2.9, "600 K": 7.9, "900 K": 14}, "doping_at_that_power_factor_per_cm3": {"300 K": 3e+19, "600 K": 8e+19, "900 K": 2e+20}, "seebeck_coefficient_at_that_power_factor_microvolt_per_K": {"300 K": -131, "600 K": -136, "900 K": -138}, "gap_of_these_bands_eV": 5.16}, "structure": {"cell": {"a": 4.85, "b": 5.02, "c": 5.343, "alpha": 113.94, "beta": 92.69, "gamma": 117.66}, "sites": [["Ga", "1a", 0, 0, 0], ["P", "1a", 0.7447, 0.4918, 0.2382], ["O", "1a", 0.4117, 0.2733, 0.2646], ["O", "1a", 0.7332, 0.7451, 0.1532], ["O", "1a", 0.8479, 0.2773, 0.0122], ["S", "1a", 0.1071, 0.7341, 0.6072]], "relaxed_in": "r²SCAN", "starting_structure": "a calculated one from the Open Quantum Materials Database"}, "ground_state": {"method": "r²SCAN", "program": "dft", "energy_above_hull_meV_per_atom": 57, "magnetic_order": "none"}, "notes_on_the_results": {"notes": ["The bands are r²SCAN's, corrected by a fit to HSE06's own levels at 79 k-points. Near the edges the fit misses a point that is left out of it by about 1 meV, on average.", "The bands have a gap of 5.16 eV, against a gap of 4.27 eV in r²SCAN with spin–orbit coupling.", "Within 0.3 eV of their bottom, the conduction bands have minima at Γ (one valley).", "A null Seebeck coefficient at one doping is where the Fermi level would lie over 0.5 eV beyond the gap, which wasn't calculated."]}, "run_times": {"this_property": ["r²SCAN+SOC single point with band energies, 6 runs (6 atoms, 100 k-points): from 4 s (bands at 4 k-points) to 24 s (bands at 43 k-points) on 16 vCPUs, summing to 75 s.", "Gaussian-process model of a hybrid's correction to the bands, 3 runs: 2 s each on 4 vCPUs (AMD EPYC), summing to 6 s.", "HSE06+SOC single point with band energies, 2 runs (6 atoms, 60 k-points, light settings): 28 s (bands at 28 k-points) and 87 s (bands at 20 k-points) on 16 vCPUs.", "BoltzTraP2, band interpolation and Boltzmann transport (6 atoms, 6 bands, 331 irreducible k-points): 17 s on 4 vCPUs (AMD EPYC).", "BoltzTraP2, band interpolation and search for valleys (6 atoms, 6 bands, 331 irreducible k-points): 12 s on 4 vCPUs (AMD EPYC).", "Together these used 53 vCPU-minutes."]}}